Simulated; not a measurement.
{"material": "amorphous SiO₂/largely crystalline HfO₂ with an oxide layer of 75% Sr and 25% La", "family": "dipole layers between amorphous silica and largely crystalline hafnia", "design": {"dopant": "La", "codopant": "Sr", "share": 75}, "added_cations_1e14_per_cm2": {"La": 1.81, "Sr": 5.44}, "method": "Learned potentials made this structure. NEP89 quenched the two films, and PET-MAD relaxed them, and then, with every mass set to 25 u, melted the middle of the stack at 5000 K, held it at 3200 K for 4.5 ps, cooled it to 1400 K in 9 ps and then to 100 K, and relaxed it. r²SCAN at 500 eV (PAW, Γ point, dipole correction) then relaxed it for up to 12 steps, towards 0.12 eV/Å. Atoms tagged 0 stayed where the potentials put them, and those tagged 2 moved as one body. The undoped stacks' and crystalline oxides' values were calculated beforehand in the DFT code, with the same PAW files. A threshold shift is the vacuum step of a blank, which is the same stack with a layer of HfO₂, less this stack's.", "check_against_measurements": "This method missed its check: for six elements, differences between mean shifts were 0.32 V off, where 0.25 was allowed and predicting no change gives 0.44. That supports a large change's direction, and not its size. The other quantities are unchecked. Measured with Sr alone, in other stacks: the most negative of five caps of unknown dose (Kirsch et al., Applied Physics Letters, 2008), whose shifts were 0.25 to 0.6 V in size (Sivasubramani et al., VLSI Symposium 2007).", "limits": "There is no silicon channel, gate metal or fixed charge, and the layer was put at the interface by hand. The potentials have no explicit long-range electrostatics. PET-MAD's energies favour large dipoles more than r²SCAN's do, so it probably exaggerates differences between layers. The slab's free faces can set its gap. The melt's height is fixed by an assumed volume for each oxide, which the added thickness mostly repeats.", "note": "This is one small glass. Its step scatters from glass to glass by 0.6 to 1.2 V, depending on the layer, so only the mean of many is a prediction. A state's shares are as the DFT code divides it among the atoms, and another division would give other shares.", "zero_of_the_shifts": "The blank only adds HfO₂ to HfO₂, which should shift nothing, yet its vacuum step lies 0.26 ± 0.05 V from that of the stack with no layer, for an unknown cause. So the zero of these shifts is unsure by about that much, and those from the blank were mostly more negative than the measured ones.", "threshold_shift_of_all_cells_V": {"mean": -1.017, "standard_error": 0.077, "cells": 128, "mean_from_the_stack_with_no_layer": -0.752}, "r2SCAN": {"vacuum_step_hafnia_less_silica_eV": -0.291, "slab_gap_eV": 4.2, "highest_filled_state_shares": {"Si": 0.0, "O": 0.96, "Hf": 0.04, "Sr": 0.0, "La": 0.0}, "lowest_empty_state_shares": {"Si": 0.1, "O": 0.6, "Hf": 0.06, "Sr": 0.08, "La": 0.18}, "threshold_shift_V": -1.55, "largest_force_left_eV_per_angstrom": 2.293, "dopants": {"La": {"effective_coordination_number": 4.91, "oxygen_bond_angstrom": 2.395, "share_of_its_oxygens_on_Si": 0.6, "share_of_its_oxygens_on_Hf": 0.5}, "Sr": {"effective_coordination_number": 5.65, "oxygen_bond_angstrom": 2.558, "share_of_its_oxygens_on_Si": 0.65, "share_of_its_oxygens_on_Hf": 0.58}}, "Si_O_Si_bridges": 40, "oxygens_on_one_Si": 17, "O_O_bonds": 0}, "structure_from_the_learned_potentials": {"cell_angstrom": [10.5, 10.5, 29.0], "elements": "Si O O O O Si Si O O O Si O Si O O Si Si O Si Si O O O O O O O Si O O Si O O O O O O O Si O Si Si O O Si O Si O O O O Si O O O O Si O O O Si O O Si O O Si O O Si Si Si O O O O Hf O O Hf Hf O O O O O Hf O O O O O Hf O O O Hf O O O O O O Hf O O Hf Hf Hf O O O O O Hf O O Hf Hf Hf O O Hf O O Hf O O O O Hf Hf O O Hf O Hf O Hf Hf O Hf Hf O O Sr Sr O O Sr La O O O Sr La Sr O Sr O O", "tags": "11111010010010001101010101001101001111001001101010010010000111100101101111211121121112111212112221221111212212122111111222222121212211222212222211111111111111111", "positions_angstrom": [[0.683, 10.083, 14.109], [7.911, 9.581, 12.019], [2.59, 8.492, 10.842], [1.156, 10.115, 12.487], [9.738, 9.358, 14.424], [1.683, 9.349, 5.815], [9.162, 6.837, 9.454], [3.358, 4.165, 8.411], [4.925, 0.256, 5.573], [8.172, 7.826, 10.24], [9.61, 0.079, 6.0], [5.833, 0.377, 8.04], [4.628, 1.628, 11.114], [0.012, 7.313, 8.692], [5.95, 8.423, 5.243], [5.747, 9.278, 8.31], [8.602, 2.627, 9.868], [4.988, 3.023, 11.974], [7.364, 8.308, 6.088], [5.429, 1.699, 16.762], [2.105, 6.207, 7.659], [2.756, 3.977, 13.033], [8.967, 1.576, 5.822], [2.108, 8.512, 18.119], [4.511, 8.769, 7.364], [5.197, 8.784, 9.769], [7.072, 8.589, 7.671], [4.584, 9.181, 5.77], [8.692, 1.189, 10.677], [3.672, 0.787, 12.071], [1.116, 0.447, 8.12], [4.19, 0.576, 16.662], [8.209, 4.13, 6.512], [3.106, 8.949, 5.092], [8.764, 7.054, 12.737], [0.177, 4.554, 12.474], [7.558, 3.63, 10.457], [6.045, 0.82, 10.888], [8.014, 2.541, 6.744], [8.266, 6.064, 8.412], [9.099, 8.511, 15.728], [0.682, 6.831, 7.287], [0.907, 7.991, 6.209], [10.376, 8.505, 11.177], [8.812, 8.273, 11.692], [1.533, 2.036, 8.105], [7.512, 0.649, 11.656], [8.243, 2.182, 8.316], [1.59, 5.059, 10.154], [2.145, 10.183, 7.127], [6.48, 2.259, 6.336], [1.228, 9.373, 10.999], [10.131, 0.107, 7.557], [10.202, 5.732, 6.631], [5.031, 4.811, 13.915], [7.892, 6.78, 5.918], [8.597, 5.654, 6.862], [3.987, 2.076, 7.145], [8.492, 9.428, 5.68], [9.573, 5.753, 10.544], [4.25, 3.464, 13.414], [3.772, 6.492, 9.627], [10.194, 3.204, 10.174], [5.31, 1.259, 6.777], [0.48, 10.253, 5.121], [3.7, 2.007, 9.773], [3.064, 2.584, 8.343], [1.185, 10.442, 9.727], [7.765, 9.196, 16.351], [2.675, 5.5, 8.978], [4.102, 7.821, 10.539], [0.148, 4.637, 10.859], [3.924, 0.363, 20.143], [5.269, 5.918, 18.069], [1.976, 9.385, 22.094], [0.977, 6.633, 14.665], [8.973, 6.564, 19.759], [1.75, 6.036, 17.805], [8.974, 9.385, 22.093], [7.231, 9.719, 18.24], [0.32, 9.71, 18.553], [3.726, 9.058, 23.907], [3.549, 7.102, 15.473], [0.558, 1.192, 14.386], [6.072, 1.033, 18.147], [1.971, 1.412, 21.893], [1.94, 6.945, 19.726], [0.311, 5.498, 20.196], [9.083, 5.651, 18.025], [5.475, 4.133, 22.093], [7.238, 0.222, 20.214], [8.976, 4.136, 22.096], [3.682, 9.751, 18.557], [7.387, 2.87, 19.913], [3.724, 1.366, 23.847], [0.224, 6.618, 23.857], [3.726, 10.497, 22.376], [4.668, 7.296, 11.943], [7.225, 6.616, 23.852], [1.976, 4.136, 22.091], [2.131, 3.508, 17.609], [5.415, 8.803, 18.205], [10.134, 2.896, 18.769], [5.719, 1.89, 19.963], [0.228, 3.807, 23.906], [7.558, 8.034, 19.283], [5.475, 7.912, 23.483], [0.224, 10.499, 22.377], [9.677, 5.638, 14.126], [7.224, 3.807, 23.908], [9.05, 0.247, 18.215], [0.224, 9.06, 23.906], [8.973, 1.413, 21.896], [4.195, 3.064, 19.56], [5.607, 7.08, 19.64], [3.456, 5.49, 20.075], [0.137, 0.363, 20.254], [8.936, 1.626, 19.779], [0.173, 4.53, 17.673], [8.974, 7.913, 23.483], [8.976, 6.664, 21.899], [3.726, 6.616, 23.855], [5.474, 2.661, 23.482], [5.472, 1.412, 21.896], [0.224, 1.366, 23.849], [3.814, 4.496, 18.282], [7.223, 9.058, 23.907], [1.848, 0.468, 18.023], [5.473, 6.66, 21.899], [0.088, 8.045, 19.695], [8.975, 2.661, 23.482], [1.974, 7.914, 23.486], [7.161, 5.743, 20.298], [10.295, 4.232, 15.758], [0.225, 5.251, 22.383], [5.476, 9.383, 22.09], [3.726, 5.25, 22.381], [7.226, 1.365, 23.853], [1.825, 7.603, 16.191], [7.226, 5.248, 22.381], [1.974, 6.664, 21.902], [1.975, 2.661, 23.478], [7.226, 10.499, 22.379], [3.725, 3.807, 23.906], [8.724, 6.977, 15.392], [1.513, 2.082, 12.066], [5.329, 0.236, 13.983], [8.035, 4.565, 14.136], [6.557, 1.538, 15.672], [1.877, 2.224, 19.759], [3.057, 6.28, 13.401], [4.041, 2.254, 14.468], [10.323, 8.571, 16.826], [3.735, 8.058, 19.925], [6.809, 5.143, 12.004], [2.271, 1.804, 16.017], [6.528, 5.567, 15.894], [1.844, 9.443, 15.046], [8.651, 2.27, 14.809], [7.365, 1.33, 13.076], [4.934, 3.238, 17.001]]}, "structure_after_r2SCAN": {"cell_angstrom": [10.5, 10.5, 29.0], "elements": "Si O O O O Si Si O O O Si O Si O O Si Si O Si Si O O O O O O O Si O O Si O O O O O O O Si O Si Si O O Si O Si O O O O Si O O O O Si O O O Si O O Si O O Si O O Si Si Si O O O O Hf O O Hf Hf O O O O O Hf O O O O O Hf O O O Hf O O O O O O Hf O O Hf Hf Hf O O O O O Hf O O Hf Hf Hf O O Hf O O Hf O O O O Hf Hf O O Hf O Hf O Hf Hf O Hf Hf O O Sr Sr O O Sr La O O O Sr La Sr O Sr O O", "tags": "11111010010010001101010101001101001111001001101010010010000111100101101111211121121112111212112221221111212212122111111222222121212211222212222211111111111111111", "positions_angstrom": [[0.647, 10.443, 13.848], [7.839, 9.742, 11.91], [2.572, 8.518, 10.822], [1.201, 10.385, 12.282], [9.746, 9.62, 14.023], [1.683, 9.349, 5.815], [9.14, 6.895, 9.428], [3.358, 4.165, 8.411], [4.925, 0.256, 5.573], [8.217, 8.019, 10.105], [9.61, 0.079, 6.0], [5.833, 0.377, 8.04], [4.66, 1.764, 11.141], [0.012, 7.313, 8.692], [5.95, 8.423, 5.243], [5.747, 9.278, 8.31], [8.555, 2.766, 9.84], [4.941, 3.289, 11.818], [7.364, 8.308, 6.088], [5.274, 2.148, 16.198], [2.105, 6.207, 7.659], [2.85, 3.815, 13.455], [8.967, 1.576, 5.822], [2.128, 9.187, 17.666], [4.511, 8.769, 7.364], [5.184, 8.827, 9.765], [7.072, 8.589, 7.671], [4.584, 9.181, 5.77], [8.682, 1.408, 10.77], [3.794, 0.972, 12.214], [1.116, 0.447, 8.12], [4.001, 0.95, 16.076], [8.209, 4.13, 6.512], [3.106, 8.949, 5.092], [8.628, 7.217, 12.579], [0.301, 4.647, 12.412], [7.497, 3.809, 10.318], [6.049, 1.008, 10.774], [8.014, 2.541, 6.744], [8.266, 6.064, 8.412], [9.068, 8.848, 15.359], [0.682, 6.831, 7.287], [0.907, 7.991, 6.209], [10.385, 8.608, 11.181], [8.777, 8.464, 11.598], [1.533, 2.036, 8.105], [7.449, 0.818, 11.645], [8.243, 2.182, 8.316], [1.58, 5.1, 10.122], [2.145, 10.183, 7.127], [6.48, 2.259, 6.336], [1.234, 9.442, 10.948], [10.131, 0.107, 7.557], [10.202, 5.732, 6.631], [5.125, 5.119, 13.692], [7.892, 6.78, 5.918], [8.597, 5.654, 6.862], [3.987, 2.076, 7.145], [8.492, 9.428, 5.68], [9.546, 5.87, 10.582], [4.503, 3.685, 13.362], [3.762, 6.514, 9.613], [10.147, 3.351, 10.084], [5.31, 1.259, 6.777], [0.48, 10.253, 5.121], [3.633, 2.026, 9.816], [3.064, 2.584, 8.343], [1.217, 10.453, 9.67], [7.69, 9.566, 15.783], [2.675, 5.5, 8.978], [4.085, 7.857, 10.502], [0.129, 4.736, 10.82], [3.795, 1.072, 19.725], [5.296, 6.542, 17.611], [1.976, 10.165, 21.576], [0.985, 6.978, 14.404], [8.961, 7.363, 19.236], [1.83, 6.649, 17.42], [8.974, 10.165, 21.574], [7.122, 10.54, 17.538], [0.279, 10.36, 18.062], [3.726, 9.838, 23.388], [3.547, 7.584, 15.08], [0.461, 1.556, 14.054], [5.444, 1.421, 17.846], [1.971, 2.192, 21.374], [1.991, 7.693, 19.269], [0.322, 6.209, 19.65], [9.035, 6.259, 17.594], [5.475, 4.913, 21.574], [7.248, 0.956, 19.651], [8.976, 4.917, 21.578], [3.736, 10.473, 18.093], [7.334, 3.535, 19.055], [3.724, 2.146, 23.329], [0.224, 7.398, 23.339], [3.726, 11.278, 21.858], [4.692, 7.358, 11.884], [7.225, 7.397, 23.334], [1.976, 4.916, 21.573], [2.171, 4.136, 17.113], [5.411, 9.394, 17.619], [10.186, 3.56, 18.423], [5.639, 2.623, 19.419], [0.228, 4.587, 23.388], [7.607, 8.817, 18.644], [5.474, 8.692, 22.964], [0.224, 11.28, 21.859], [9.695, 5.878, 13.959], [7.224, 4.587, 23.39], [9.044, 0.946, 17.614], [0.224, 9.84, 23.388], [8.972, 2.193, 21.378], [4.1, 3.823, 19.233], [5.648, 7.824, 19.09], [3.487, 6.249, 19.601], [0.102, 1.03, 19.733], [8.893, 2.285, 19.27], [0.197, 5.19, 17.433], [8.974, 8.693, 22.965], [8.976, 7.444, 21.38], [3.726, 7.396, 23.336], [5.474, 3.441, 22.964], [5.472, 2.192, 21.378], [0.224, 2.146, 23.331], [3.811, 5.173, 17.858], [7.223, 9.838, 23.389], [1.784, 1.13, 17.518], [5.472, 7.44, 21.381], [0.126, 8.758, 19.267], [8.975, 3.441, 22.964], [1.974, 8.694, 22.968], [7.179, 6.523, 19.784], [10.28, 4.614, 15.546], [0.225, 6.032, 21.865], [5.476, 10.163, 21.572], [3.726, 6.03, 21.863], [7.226, 2.145, 23.335], [1.852, 8.116, 15.843], [7.225, 6.028, 21.862], [1.974, 7.444, 21.383], [1.975, 3.441, 22.96], [7.226, 11.279, 21.861], [3.725, 4.587, 23.388], [8.76, 7.285, 15.116], [1.647, 2.278, 11.829], [5.51, -0.023, 14.124], [8.076, 4.759, 13.919], [6.777, 1.399, 15.876], [1.89, 2.825, 19.248], [3.057, 6.365, 13.309], [4.842, 2.553, 14.471], [10.256, 9.036, 16.466], [3.796, 8.798, 19.44], [6.834, 5.444, 11.855], [2.216, 2.401, 15.567], [6.792, 5.788, 15.862], [1.822, 9.92, 14.795], [8.632, 2.493, 14.659], [7.173, 1.44, 13.078], [5.043, 3.739, 16.708]]}, "run_times": ["melt and quench of 2 cells with the learned potential PET-MAD, 64 runs (161 atoms): 2,054 to 5,359 s each on 4 vCPUs (AMD EPYC, Intel Xeon).", "r²SCAN relaxation, 128 runs (161 atoms): 134 to 1,491 s each on 16 vCPUs (AMD EPYC, Intel Xeon).", "HSE06 single point, 4 runs (161 atoms): 350 to 534 s each on 16 vCPUs (AMD EPYC)."]}